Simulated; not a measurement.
{"formula": "La2Cd2AsPO2", "space_group": "P4mm", "property": "orbital make-up of the electronic states", "method": {"name": "r²SCAN, with Löwdin's projections of the states", "program": "our DFT code", "known_error": "In our tests on 61 crystals, our DFT code and VASP agreed within 0.05 eV on a centre and 1 point on a share nine times in ten, but another choice of orbitals often changes a share by 10 to 60% of itself, and typically moves a centre by 0.1 eV, or by 0.3 for an early metal's d and 0.7 for a metal's p."}, "notes": ["Our DFT code projects the states on free atoms' orbitals, made orthogonal by Löwdin's method, and our own script averages over energy, so counts and shares are approximate.", "A shell's centre is the mean energy of the middle 80% of its filled states, over all its element's atoms, and its marks are the means around their 10% and 90% points. Its count includes its share of the bonds, so a formally empty shell has one too.", "What a shell has below the lowest energy that is counted, as in the 2s bands of N, O and F, is left out, so its count can be short.", "In our tests against measurement (in arXiv:1505.05245 and arXiv:2007.11150), r²SCAN put the d states of Zn and Cd 1.6 to 3.2 eV too high.", "Energies are from the valence-band top, and states are counted down to −12 eV, or −17 for Cd 4d and As 4s. A shell may have gaps between its marks, so its centre is a mean and needn't be a level. Weight in a distant band can pull a mark far out, and the centre too.", "The shares of the highest filled and the lowest empty state are means over any states that are degenerate with them. Those within 0.3 eV can differ, since a flatter band nearby can outweigh that state.", "The rest of the states lies in shells that aren't named, such as most elements' outer s, or in no orbital, as between the atoms. At the lowest empty state it is so large that the named shells are a poor description. Most metals' empty p shells aren't projected on, so their neighbours' counts and shares take in part of that weight.", "The d shell of La is wide enough to take in part of the neighbours' states, so its weight in the filled states can be too high.", "The f shell of La is empty in the free atom, so its count is mixed in from other states, and its weight in the filled states depends much on the projection.", "r²SCAN puts the empty f levels of La too low, so their share of the lowest empty states can be too high.", "The remaining notes are on the crystal's structure and ground state.", "The gap in r²SCAN is typically 20 to 30% too narrow, by our tests."], "values": {"filled_shells": {"La 5d": {"electrons_per_atom": 1.3, "centre_eV": -3.85, "lower_mark_eV": -6.5, "upper_mark_eV": -1.9}, "La 4f": {"electrons_per_atom": 0.2, "centre_eV": -2.94, "lower_mark_eV": -4.2, "upper_mark_eV": -1.1}, "Cd 4d": {"electrons_per_atom": 10.0, "centre_eV": -9.05, "lower_mark_eV": -9.9, "upper_mark_eV": -8.5}, "As 4s": {"electrons_per_atom": 1.8, "centre_eV": -10.47, "lower_mark_eV": -11.4, "upper_mark_eV": -6.3}, "As 4p": {"electrons_per_atom": 4.4, "centre_eV": -2.17, "lower_mark_eV": -5.0, "upper_mark_eV": -0.6}, "P 3p": {"electrons_per_atom": 4.4, "centre_eV": -2.31, "lower_mark_eV": -5.2, "upper_mark_eV": -0.8}, "O 2p": {"electrons_per_atom": 4.7, "centre_eV": -3.64, "lower_mark_eV": -4.4, "upper_mark_eV": -2.7}}, "shares_within_0.3_eV_of_the_valence_band_top_percent": {"As 4p": 49, "P 3p": 34, "La 5d": 5, "O 2p": 4, "Cd 4d": 3, "La 4f": 2, "the rest": 3}, "shares_within_0.3_eV_of_the_conduction_band_bottom_percent": {"La 5d": 44, "La 4f": 8, "As 4p": 4, "O 2p": 4, "P 3p": 3, "As 4s": 3, "Cd 4d": 1, "the rest": 33}, "shares_of_the_highest_filled_state_percent": {"As 4p": 49, "P 3p": 35, "O 2p": 6, "La 5d": 4, "Cd 4d": 4, "La 4f": 1, "the rest": 2}, "shares_of_the_lowest_empty_state_percent": {"La 5d": 27, "La 4f": 20, "Cd 4d": 1, "the rest": 53}}, "structure": {"cell": {"a": 4.204, "c": 9.221}, "sites": [["La", "1a", 0, 0, 0], ["La", "1b", 0.5, 0.5, 0.253], ["Cd", "2c", 0.5, 0, 0.6338], ["As", "1a", 0, 0, 0.4408], ["P", "1b", 0.5, 0.5, 0.8156], ["O", "2c", 0.5, 0, 0.1267]], "relaxed_in": "r²SCAN", "starting_structure": "a calculated one from the Open Quantum Materials Database"}, "ground_state": {"method": "r²SCAN", "program": "our DFT code", "energy_above_hull_meV_per_atom": 5, "magnetic_order": "none"}, "run_times": {"this_property": ["Our DFT code, r²SCAN single point with density of states (8 atoms, 108 k-points, 1,014-point k-mesh for the density of states): 18 s on 16 vCPUs (Intel Xeon)."]}}